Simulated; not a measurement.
{"formula": "La3Co2(CN)2N", "space_group": "I4/mmm", "property": "orbital make-up of the electronic states", "method": {"name": "r²SCAN, with Löwdin's projections of the states", "program": "our DFT code", "known_error": "In our tests on 61 crystals, our DFT code and VASP agreed within 0.05 eV on a centre and 1 point on a share nine times in ten, but another choice of orbitals often changes a share by 10 to 60% of itself, and typically moves a centre by 0.1 eV, or by 0.3 for an early metal's d and 0.7 for a metal's p."}, "notes": ["Our DFT code projects the states on free atoms' orbitals, made orthogonal by Löwdin's method, and our own script averages over energy, so counts and shares are approximate.", "A shell's centre is the mean energy of the middle 80% of its filled states, over all its element's atoms, and its marks are the means around their 10% and 90% points. Its count includes its share of the bonds, so a formally empty shell has one too.", "What a shell has below the lowest energy that is counted, as in the 2s bands of N, O and F, is left out, so its count can be short.", "Energies are from the Fermi level, and states are counted down to −12 eV. A shell may have gaps between its marks, so its centre is a mean and needn't be a level. Weight in a distant band can pull a mark far out, and the centre too.", "Densities of states are of both spins, and are converged to about 5%, except beside narrow peaks and in dips. Those at the Fermi level are averaged over about 0.1 eV, so beside a steep edge they take in its tail.", "The rest of the states lies in shells that aren't named, such as most elements' outer s, or in no orbital, as between the atoms. Most metals' empty p shells aren't projected on, so their neighbours' counts and shares take in part of that weight.", "The d shell of La is wide enough to take in part of the neighbours' states, so its weight in the filled states and at the Fermi level can be too high.", "The f shell of La is empty in the free atom, so its count is mixed in from other states, and its weight in the filled states and at the Fermi level depends much on the projection.", "The remaining notes are on the crystal's structure and ground state.", "r²SCAN puts the magnetic metals Cr, Fe and Co too low in energy beside many of their compounds, so this crystal's energy above the hull may be too high."], "structure": {"cell": {"a": 3.647, "c": 20.208}, "sites": [["La", "2a", 0, 0, 0], ["La", "4e", 0, 0, 0.3678], ["Co", "4d", 0, 0.5, 0.25], ["C", "4e", 0, 0, 0.1968], ["N", "2b", 0, 0, 0.5], ["N", "4e", 0, 0, 0.1277]], "relaxed_in": "r²SCAN", "starting_structure": "a calculated one from the Open Quantum Materials Database"}, "values": {"filled_shells": {"La 5d": {"electrons_per_atom": 1.6, "centre_eV": -3.11, "lower_mark_eV": -7.2, "upper_mark_eV": -0.8}, "La 4f": {"electrons_per_atom": 0.2, "centre_eV": -2.48, "lower_mark_eV": -6.5, "upper_mark_eV": -0.7}, "Co 3d": {"electrons_per_atom": 7.8, "centre_eV": -2.01, "lower_mark_eV": -4.3, "upper_mark_eV": -0.9}, "C 2p": {"electrons_per_atom": 2.9, "centre_eV": -5.5, "lower_mark_eV": -8.0, "upper_mark_eV": -1.9}, "N 2p": {"electrons_per_atom": 3.8, "centre_eV": -3.7, "lower_mark_eV": -6.7, "upper_mark_eV": -1.6}}, "states_at_the_fermi_level_per_eV_per_atom": 0.27, "mean_states_per_eV_per_atom_in_ranges_from_the_fermi_level": {"−1.5 to 0 eV": 0.45, "−0.3 to 0 eV": 0.3, "0 to 0.3 eV": 0.37, "0 to 1.5 eV": 0.42}, "shares_at_the_fermi_level_percent": {"Co 3d": 41, "La 5d": 29, "C 2p": 9, "N 2p": 7, "La 4f": 5, "the rest": 9}, "states_at_the_fermi_level_per_eV_per_atom_of_its_element": {"La 5d": 0.26, "La 4f": 0.044, "Co 3d": 0.56, "C 2p": 0.13, "N 2p": 0.062}}, "ground_state": {"method": "r²SCAN", "program": "our DFT code", "energy_above_hull_meV_per_atom": 135, "magnetic_order": "none"}, "notes_on_the_results": {"notes": ["Within 1.5 eV of the Fermi level the density of states, per eV and atom and averaged over about 0.1 eV, is highest (1.25) at the lower end of that range. Within 1.5 eV of the Fermi level it is lowest (0.19) at −0.65 eV."]}, "run_times": {"this_property": ["Our DFT code, r²SCAN single point with density of states (10 atoms, 10×10×10 k-mesh, 18×18×18 k-mesh for the density of states): 30 s on 16 vCPUs (AMD EPYC)."]}}